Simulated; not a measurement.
{"formula": "Sc2PtAg", "space_group": "P4/mmm", "property": "optical response and colour of a metal", "method": {"name": "r²SCAN", "program": "dft", "known_error": "In our tests on 21 metals, its reflectance near 633 nm missed the measured one by 4 percentage points in the median, but by 19 to 28 in copper, TiN and AuAl₂, and in an earlier test by 38 in VN."}, "notes": ["The spectrum is that of independent particles, without local fields or spin–orbit coupling. The free electrons' damping isn't calculated, but taken as 0.1 eV. The transitions between bands are smeared by 0.1 eV, and their lifetimes, which would smooth peaks and dips, are left out.", "A reflectance is a flat surface's at normal incidence, and the colour is that of its mirror reflection in daylight. They and ε are means over polarisations. The film is free-standing and has that mean ε, and the sunlight is AM1.5G. The sphere is far smaller than the wavelength, and a value for a range is a mean over photon energy. The dip is the lowest clear local minimum from 390 to 750 nm, and its place is only rough.", "r²SCAN puts the filled d bands of Ag too high, so any transitions from them begin too low, in a true metal by some tenths of an eV.", "The lowest plasmon is taken as the first energy at which ε₁ rises through zero with an ε₂ under 2, or under 5 if that zero is sharp. The strongest peak of energy loss can lie far higher. Over 8 eV ε₁ often grazes zero, so the plasmon can be many eV wide, and another zero could have counted. Its energy hasn't been tested against measurement."], "caution": "The crystal's structure or ground state is in some doubt; see the notes after the results.", "structure": {"cell": {"a": 3.337, "c": 6.749}, "sites": [["Sc", "2g", 0, 0, 0.2351], ["Pt", "1c", 0.5, 0.5, 0], ["Ag", "1d", 0.5, 0.5, 0.5]], "relaxed_in": "r²SCAN", "starting_structure": "a calculated one from the Alexandria database"}, "values": {"unscreened_plasma_energy_of_free_electrons_eV": 5.95, "least_unscreened_plasma_energy_over_polarisations_eV": 5.77, "polarisation_of_plasmon_and_onset": "none, as they are those of the mean ε", "lowest_plasmon_eV": 11.64, "interband_onset_eV": null, "reflectance_percent": {"450 nm": 23, "550 nm": 41, "633 nm": 54, "650 nm": 56}, "permittivity_at_633_nm": {"ε1": -4.4, "ε2": 6.5}, "dip_in_reflectance": {"wavelength_nm": 450, "reflectance_percent": 23}, "interband_ε2": {"0.5 eV": 40, "0.75 eV": 15, "1 eV": 10, "1.25 eV": 8.6, "1.5 eV": 7.1, "2 eV": 5.9, "3 eV": 5.5, "5 eV": 11}, "plasmonic_quality_−ε1/ε2_at_633_nm": 0.67, "colour_CIELAB": {"L*": 70, "a*": 7, "b*": 24, "C*": 25}, "sunlight_absorbed_by_an_opaque_piece_percent": 39, "daylight_through_a_10_nm_film_percent": 57, "width_of_hyperbolic_range_eV": 0.0, "absorption_of_a_small_sphere_in_water_um2_per_um3": {"400 to 700 nm": 30, "700 to 1350 nm": 7.6}, "mean_interband_ε2_from_800_to_2500_nm": 13}, "ground_state": {"method": "r²SCAN", "program": "dft", "energy_above_hull_meV_per_atom": 28, "magnetic_order": "none"}, "notes_on_the_results": {"notes": ["The free electrons' plasma energy is 5.95 eV (6.0 across c and 5.8 along c). The mean ε₁ first rises through zero at 2.44 eV, but with an ε₂ of 4.8 that is too damped to count as a plasmon. With such a loss a zero counts only if its width is under a fifth of its energy, and this one's width is 1.13 eV. The lowest zero that is sharp, or has little loss, is the plasmon at 11.64 eV.", "Up to 8 eV, the mean ε₂ of the transitions between bands has a local peak of 12 at 5.2 eV. It is already over 1 at 0.3 eV, the lowest energy that is looked at, so no onset is given. A clear window, in which it stays under 1 just above the plasmon, is looked for only where the plasmon lies under 5 eV.", "At 633 nm, depending on the polarisation, it reflects 55% across c and 52% along c, a contrast of 3 points.", "Between 0.5 and 5 eV, a small sphere of it in water absorbs with its most prominent peak at 2.24 eV, where its cross-section for each volume is 41 μm² per μm³ and ε is −2.1 + 5.2i for the polarisation that absorbs most. The sphere's plasmon needs ε₁ near −3.5 and a small ε₂.", "From 5.51 eV to 5.73 eV, ε₁ is negative for one polarisation and positive for another, and that is the widest of several such stretches. But to count as hyperbolic it has to be larger in size than ε₂ in both, and no such range is 0.05 eV wide. Within that stretch it comes nearest at 5.64 eV, where ε is 0.20 + 9.7i across c and −1.6 + 9.1i along c.", "The remaining notes are on the crystal's structure and ground state.", "Another structure of this formula, one from the Materials Project in space group Fm-3m, lies 12 meV per atom below the crystal."]}, "run_times": {"this_property": ["r²SCAN single point with independent-particle optics (4 atoms, 810 k-points, 405-point k-mesh for the optics, 70 bands, k·p interpolation between the k-points): 37 s on 4 vCPUs (AMD EPYC)."]}}